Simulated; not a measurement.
{"formula": "RbLiCeBr6", "space_group": "P-31c", "property": "refractive index and optical absorption", "method": {"name": "r²SCAN+rVV10 by independent particles, moved to HSE06's gap, without excitons, local fields, phonons or spin–orbit coupling", "program": "dft", "known_error": "In our tests on 54 crystals with direct gaps over 1.2 eV, it missed the refractive index measured below the gap by 3% on average, while Abbe numbers were about a quarter too high, and absorption near the edge was often only half the measured."}, "notes": ["r²SCAN+rVV10 misplaces the f levels of Ce, so the transitions from or to them are unreliable.", "The onsets share the error of HSE06's gap. In our three tests on gaps that end in an empty f level, HSE06 without spin–orbit coupling lay 0 to 1.1 eV above the measured optical gap.", "The remaining notes are on the crystal's structure and ground state.", "r²SCAN leaves the 4f electron of trivalent Ce at the Fermi level, which can make an insulator a metal. A partly filled 4f shell has several states in r²SCAN, and a calculation can end in one that is up to 0.1 eV per atom above the lowest.", "The gap of a halide in r²SCAN+rVV10 is typically 25 to 35% too narrow, by our tests."], "caution": "Some of these results are doubtful; see the notes after them.", "values": {"refractive_index_at_long_wavelengths": 1.84, "electronic_permittivity": 3.38, "refractive_index_at_589_nm": 1.96, "refractive_index_at_589_nm_by_polarisation": {"across c": 1.98, "along c": 1.92}, "birefringence_at_long_wavelengths": 0.033, "birefringence_at_589_nm": 0.053, "abbe_number": null, "onset_of_direct_absorption_at_1_per_μm_eV": 2.83, "onset_above_band_gap_eV": 0.14, "onset_of_direct_absorption_at_10_per_μm_eV": 2.87, "direct_absorption_at_589_nm_per_μm": 0, "efficiency_of_an_ideal_solar_cell_0.5_μm_thick_by_direct_absorption_percent": 6.9}, "structure": {"cell": {"a": 7.118, "c": 14.715}, "sites": [["Rb", "2b", 0, 0, 0], ["Li", "2c", "1/3", "2/3", 0.25], ["Ce", "2d", "2/3", "1/3", 0.25], ["Br", "12i", 0.0051, 0.3741, 0.141]], "relaxed_in": "r²SCAN+rVV10", "starting_structure": "a calculated one from the Alexandria database"}, "ground_state": {"method": "r²SCAN+rVV10", "program": "dft", "energy_above_hull_meV_per_atom": 32, "magnetic_order": "none"}, "notes_on_the_results": {"notes": ["Every transition is moved up by 1.16 eV, which makes the least direct gap 2.69 eV, as in HSE06. That is also its band gap.", "The transition across r²SCAN+rVV10's least direct gap, at Γ, is forbidden or nearly so: its Kane energy 2|p|²/m is under 0.01 eV. The first transition at that point whose mean Kane energy is 1 eV or more lies 2.28 eV higher.", "The polarisations' onsets lie close together: their spread, from where one reaches 1 per μm to where all do, is 0.01 eV.", "Up to 10 eV, the mean ε₂, smoothed by 0.1 eV, has peaks of 2.7 at 3.1 eV, 3.0 at 4.8 eV, 3.9 at 6.8 eV and 4.3 at 8.9 eV.", "The mean index rises by 0.1694 from 656 to 486 nm, for an Abbe number of 5.7, which doesn't count, since the crystal absorbs at or near those wavelengths.", "Sunlight (AM1.5G) offers 4.1 mA/cm² above the band gap of 2.69 eV, of which a film 500 nm thick on a mirror, with no reflection at its front, absorbs 3.2. With only the radiative loss of a perfect absorber with that gap, a film's efficiency would be 6.9%.", "Spin–orbit coupling, which is left out, narrows the least direct gap by 0.25 eV, and may move the onsets by as much.", "The remaining notes are on the crystal's structure and ground state.", "Its Ce comes out tetravalent, with no moment, which is doubtful in a compound without N, O, F or Cl: in our tests Ce was trivalent in all 30 such compounds that had a gap and a measured structure, though most of their formulas ask for that. So the real crystal, if it exists, may have moments on Ce, and then a narrower gap or none, whatever the method's usual error."]}, "run_times": {"this_property": ["HSE06 single point with band energies (18 atoms, 32 k-points, bands at 1 k-point): 61 s on 32 vCPUs (Intel Xeon).", "r²SCAN+rVV10 single point with independent-particle optics (18 atoms, 32 k-points, 200 bands, k·p interpolation between the k-points): 2.4 min on 4 vCPUs (Intel Xeon).", "r²SCAN+rVV10 single point with independent-particle optics (18 atoms, 32 k-points, 1 k-point for the optics, 61 empty bands): 84 s on 4 vCPUs (Intel Xeon).", "Together these used 48 vCPU-minutes."]}}